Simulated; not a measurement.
{"formula": "LiMg2Tl", "space_group": "Fm-3m", "property": "Bader charges", "method": {"name": "r²SCAN, with Bader's analysis of the density", "program": "our DFT code", "known_error": "In our tests on over 100 crystals, our DFT code's and VASP's mean charges of an element differed by 0.01 e in the median, and by about 0.3 e at most, in perchlorates, where our DFT code's match a calculation with all the electrons."}, "notes": ["A Bader charge is not an oxidation state: in a salt it's usually smaller, and in an alloy it also counts how the atoms share the space.", "Our own script averages the atoms' charges, and gives any maximum of the density on a bond between two like atoms of a non-metal or metalloid to those atoms.", "Electrons between the atoms, as in an electride, count as an atom's unless the density has a maximum there.", "The values leave out spin–orbit coupling.", "The remaining notes are on the crystal's structure and ground state.", "A real form can lie above another if it is made at high pressure or temperature. DFT can also misrank two forms, as r²SCAN puts rutile above anatase, and hcp Co above bcc."], "values": {"mean_charges_e": {"Li": 0.85, "Mg": 1.36, "Tl": -3.58}, "mean_basin_volumes_Å3": {"Li": 4.1, "Mg": 9.2, "Tl": 59.9}}, "structure": {"cell": {"a": 6.909}, "sites": [["Li", "4a", 0, 0, 0], ["Mg", "8c", 0.25, 0.25, 0.25], ["Tl", "4b", 0.5, 0.5, 0.5]], "relaxed_in": "r²SCAN", "starting_structure": "a measured one from the Crystallography Open Database"}, "ground_state": {"method": "r²SCAN", "program": "our DFT code", "energy_above_hull_meV_per_atom": 13, "magnetic_order": "none"}, "notes_on_the_results": {"notes": ["The remaining notes are on the crystal's structure and ground state.", "Another structure of this formula, one from Alexandria in space group Cmcm, lies 7 meV per atom below the crystal."]}, "run_times": {"this_property": ["Our DFT code, r²SCAN single point with Bader charges (4 atoms, 14×14×14 k-mesh): 9 s on 4 vCPUs (AMD EPYC)."]}}